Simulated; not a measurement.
{"material": "amorphous SiO₂/largely crystalline HfO₂ with an oxide layer of 75% P and 25% Al", "family": "dipole layers between amorphous silica and largely crystalline hafnia", "design": {"dopant": "P", "codopant": "Al", "share": 25}, "added_cations_1e14_per_cm2": {"Al": 1.81, "P": 5.44}, "method": "Learned potentials made this structure. NEP89 quenched the two films, and PET-MAD relaxed them, and then, with every mass set to 25 u, melted the middle of the stack at 5000 K, held it at 3200 K for 4.5 ps, cooled it to 1400 K in 9 ps and then to 100 K, and relaxed it. r²SCAN at 500 eV (PAW, Γ point, dipole correction) then relaxed it for up to 12 steps, towards 0.12 eV/Å. Atoms tagged 0 stayed where the potentials put them, and those tagged 2 moved as one body. The undoped stacks' and crystalline oxides' values were calculated beforehand in the DFT code, with the same PAW files. A threshold shift is the vacuum step of a blank, which is the same stack with a layer of HfO₂, less this stack's. In trials with P alone, no chain of bonds joined the silica to the hafnia in 3 of 16 cells. The shift of such a cell is that of two separate faces with the oxide between them, and not of a bonded gate stack.", "check_against_measurements": "This method missed its check: for six elements, differences between mean shifts were 0.32 V off, where 0.25 was allowed and predicting no change gives 0.44. That supports a large change's direction, and not its size. The other quantities are unchecked. Measured with Al alone, in other stacks: +40 mV for each 10¹⁴/cm² (Suarez-Segovia et al., IEEE Electron Device Letters), and +0.12 V for 0.56 nm of its oxide (Zheng et al., IEEE Transactions on Electron Devices, 2022). No measured shift was compared for P.", "limits": "There is no silicon channel, gate metal or fixed charge, and the layer was put at the interface by hand. The potentials have no explicit long-range electrostatics. PET-MAD's energies favour large dipoles more than r²SCAN's do, so it probably exaggerates differences between layers. The slab's free faces can set its gap. The melt's height is fixed by an assumed volume for each oxide, which the added thickness mostly repeats.", "note": "This is one small glass. Its step scatters from glass to glass by 0.6 to 1.2 V, depending on the layer, so only the mean of many is a prediction. A state's shares are as the DFT code divides it among the atoms, and another division would give other shares.", "zero_of_the_shifts": "The blank only adds HfO₂ to HfO₂, which should shift nothing, yet its vacuum step lies 0.26 ± 0.05 V from that of the stack with no layer, for an unknown cause. So the zero of these shifts is unsure by about that much, and those from the blank were mostly more negative than the measured ones.", "threshold_shift_of_all_cells_V": {"mean": -0.291, "standard_error": 0.093, "cells": 126, "mean_from_the_stack_with_no_layer": -0.027}, "r2SCAN": {"vacuum_step_hafnia_less_silica_eV": -1.221, "slab_gap_eV": 4.27, "highest_filled_state_shares": {"O": 0.96, "Si": 0.0, "Hf": 0.04, "Al": 0.0, "P": 0.0}, "lowest_empty_state_shares": {"O": 0.37, "Si": 0.0, "Hf": 0.63, "Al": 0.0, "P": 0.0}, "threshold_shift_V": -0.455, "largest_force_left_eV_per_angstrom": 0.059, "dopants": {"Al": {"effective_coordination_number": 4.35, "oxygen_bond_angstrom": 1.798, "share_of_its_oxygens_on_Si": 0.38, "share_of_its_oxygens_on_Hf": 0.25}, "P": {"effective_coordination_number": 3.97, "oxygen_bond_angstrom": 1.541, "share_of_its_oxygens_on_Si": 0.08, "share_of_its_oxygens_on_Hf": 0.75}}, "Si_O_Si_bridges": 45, "oxygens_on_one_Si": 6, "O_O_bonds": 0}, "structure_from_the_learned_potentials": {"cell_angstrom": [10.5, 10.5, 30.0], "elements": "O O O O Si O O Si Si Si O O Si O O O O Si Si O O O O O Si Si O Si O O O O O Si Si Si O Si Si Si Si O O O O O O Si O O O O O O O O O O Si Si Si O O Si O O Si O O O Si O O O Hf O O Hf O O O Hf O O Hf O Hf Hf O O O O Hf Hf Hf O O O Hf Hf O O O O O O O Hf Hf Hf Hf O O Hf Hf O O O O Hf O O Hf Hf O Hf O Hf O O O Hf O O O O O O Hf O O O O O O Al O O O O O O O O P Al O P O O O P P O P O P O O O", "tags": "01001011111001110110111010011010100000000111001001101010000100000110111021211212122221222112111221122222221111111222111112112112121212122222121111111111111111111111111111", "positions_angstrom": [[6.782, 2.084, 7.506], [7.271, 8.078, 10.517], [2.41, 1.189, 8.303], [6.141, 0.869, 5.266], [0.543, 7.596, 11.326], [6.708, 7.78, 6.534], [3.105, 6.332, 12.725], [10.343, 0.634, 11.589], [10.309, 5.261, 9.799], [6.561, 8.426, 11.932], [0.93, 6.238, 10.509], [4.824, 8.987, 5.387], [7.979, 6.825, 6.952], [5.068, 1.955, 12.028], [4.381, 6.078, 10.161], [9.958, 8.328, 10.314], [10.348, 5.186, 8.188], [2.41, 0.303, 9.718], [8.625, 7.493, 9.862], [9.706, 1.882, 7.908], [1.284, 0.62, 10.821], [7.684, 8.512, 13.072], [8.867, 5.923, 10.224], [5.014, 4.557, 7.703], [5.22, 0.633, 11.098], [10.426, 5.354, 6.572], [1.465, 5.712, 6.12], [0.083, 3.565, 12.09], [2.224, 9.272, 9.25], [2.702, 5.34, 8.398], [10.463, 3.802, 10.473], [10.083, 3.88, 6.016], [10.408, 2.002, 12.439], [9.359, 0.531, 8.742], [7.016, 2.098, 5.893], [4.957, 0.007, 5.994], [5.346, 5.989, 5.444], [6.513, 0.741, 8.363], [1.21, 9.049, 8.026], [5.143, 7.518, 6.054], [9.977, 2.309, 6.362], [3.096, 9.626, 17.005], [9.888, 9.957, 12.631], [9.172, 4.228, 12.704], [9.336, 6.486, 6.077], [7.905, 10.429, 8.381], [3.795, 0.326, 10.483], [2.366, 6.455, 7.271], [0.948, 1.643, 6.027], [5.784, 9.853, 11.879], [6.175, 1.094, 9.884], [7.331, 5.355, 7.142], [9.555, 8.296, 14.878], [8.602, 1.874, 5.553], [4.592, 3.581, 9.953], [1.222, 7.476, 7.816], [6.362, 3.542, 5.493], [3.753, 7.246, 6.917], [2.174, 0.802, 6.707], [4.419, 6.102, 11.806], [5.979, 4.816, 6.422], [10.334, 9.829, 8.301], [5.356, 10.391, 7.592], [4.13, 4.898, 9.019], [1.809, 9.721, 6.679], [1.54, 6.793, 14.622], [5.343, 3.417, 11.405], [3.577, 0.885, 5.886], [9.308, 0.782, 10.341], [5.424, 7.305, 12.231], [9.293, 8.566, 13.327], [8.545, 7.534, 8.272], [7.608, 5.585, 22.908], [7.682, 5.159, 20.012], [2.356, 6.704, 23.204], [2.419, 7.098, 21.003], [3.55, 1.304, 19.089], [9.358, 1.452, 23.206], [8.948, 9.031, 20.224], [7.606, 8.111, 22.715], [5.294, 3.994, 16.564], [4.106, 4.12, 24.304], [4.098, 2.864, 22.721], [5.856, 8.076, 24.667], [2.356, 1.455, 23.206], [6.363, 9.687, 16.866], [5.858, 6.702, 23.199], [4.105, 9.369, 24.302], [2.359, 5.27, 24.734], [8.766, 2.671, 18.852], [6.719, 1.644, 16.533], [0.603, 8.11, 22.718], [7.602, 10.49, 20.618], [2.554, 5.986, 19.156], [4.237, 2.769, 20.456], [5.859, 5.268, 24.728], [0.604, 2.861, 22.723], [6.051, 1.675, 21.091], [7.303, 3.408, 15.714], [5.857, 1.453, 23.204], [9.357, 2.825, 24.676], [2.354, 8.077, 24.674], [5.856, 0.017, 24.731], [2.357, 0.019, 24.732], [4.106, 0.338, 22.912], [7.606, 2.86, 22.72], [5.819, 3.588, 19.426], [7.551, 7.239, 20.453], [6.453, 5.303, 18.295], [10.169, 1.777, 17.782], [4.282, 8.271, 20.645], [1.853, 9.612, 14.799], [6.934, 0.588, 18.823], [0.606, 9.366, 24.303], [7.607, 9.365, 24.301], [9.357, 0.015, 24.732], [0.966, 0.502, 16.668], [2.478, 9.709, 20.2], [5.647, 6.763, 21.093], [7.645, 3.119, 20.406], [9.476, 6.752, 21.125], [7.607, 0.336, 22.914], [2.698, 8.14, 13.695], [4.739, 8.449, 16.8], [9.356, 8.074, 24.67], [0.369, 7.998, 20.544], [10.22, 5.682, 16.392], [7.608, 4.119, 24.301], [5.148, 6.369, 16.655], [9.356, 5.268, 24.73], [3.939, 7.5, 18.783], [0.607, 4.117, 24.307], [3.174, 4.375, 20.111], [5.855, 2.828, 24.672], [6.02, 9.228, 20.637], [0.607, 0.334, 22.913], [0.609, 5.583, 22.914], [2.355, 2.828, 24.677], [9.358, 6.702, 23.201], [4.098, 8.113, 22.718], [8.872, 1.468, 21.085], [4.106, 5.587, 22.913], [7.725, 4.797, 17.02], [0.676, 3.583, 17.586], [7.128, 4.694, 14.048], [0.177, 7.267, 15.706], [3.141, 5.155, 17.352], [4.813, 4.618, 12.313], [0.768, 6.812, 19.069], [6.888, 7.228, 18.619], [10.042, 7.304, 12.59], [9.462, 3.182, 15.99], [1.37, 4.281, 12.656], [0.946, 0.971, 19.233], [0.158, 4.21, 16.265], [2.118, 5.145, 13.98], [1.198, 4.109, 15.18], [4.255, 5.106, 16.293], [8.73, 0.341, 17.153], [7.719, 2.418, 13.81], [4.281, 8.296, 14.942], [7.205, 0.417, 17.315], [2.324, 0.714, 19.836], [7.004, 3.627, 11.63], [1.68, 9.712, 16.335], [0.935, 8.442, 16.817], [7.746, 3.722, 13.015], [2.47, 1.592, 21.116], [3.702, 5.036, 14.9], [1.774, 8.454, 11.915]]}, "structure_after_r2SCAN": {"cell_angstrom": [10.5, 10.5, 30.0], "elements": "O O O O Si O O Si Si Si O O Si O O O O Si Si O O O O O Si Si O Si O O O O O Si Si Si O Si Si Si Si O O O O O O Si O O O O O O O O O O Si Si Si O O Si O O Si O O O Si O O O Hf O O Hf O O O Hf O O Hf O Hf Hf O O O O Hf Hf Hf O O O Hf Hf O O O O O O O Hf Hf Hf Hf O O Hf Hf O O O O Hf O O Hf Hf O Hf O Hf O O O Hf O O O O O O Hf O O O O O O Al O O O O O O O O P Al O P O O O P P O P O P O O O", "tags": "01001011111001110110111010011010100000000111001001101010000100000110111021211212122221222112111221122222221111111222111112112112121212122222121111111111111111111111111111", "positions_angstrom": [[6.782, 2.084, 7.506], [7.208, 8.108, 10.483], [2.41, 1.189, 8.303], [6.141, 0.869, 5.266], [0.486, 7.679, 11.313], [6.708, 7.78, 6.534], [3.045, 6.464, 12.64], [10.324, 0.714, 11.571], [10.288, 5.315, 9.791], [6.526, 8.476, 11.908], [0.883, 6.324, 10.493], [4.824, 8.987, 5.387], [7.979, 6.825, 6.952], [5.082, 2.013, 12.03], [4.405, 6.1, 10.132], [9.876, 8.39, 10.324], [10.348, 5.186, 8.188], [2.396, 0.324, 9.72], [8.576, 7.523, 9.861], [9.706, 1.882, 7.908], [1.252, 0.686, 10.786], [7.661, 8.58, 13.03], [8.838, 5.957, 10.225], [5.014, 4.557, 7.703], [5.202, 0.69, 11.097], [10.426, 5.354, 6.572], [1.465, 5.712, 6.12], [0.072, 3.639, 12.061], [2.222, 9.29, 9.251], [2.702, 5.34, 8.398], [10.47, 3.853, 10.446], [10.083, 3.88, 6.016], [10.404, 2.081, 12.425], [9.359, 0.531, 8.742], [7.016, 2.098, 5.893], [4.957, 0.007, 5.994], [5.346, 5.989, 5.444], [6.513, 0.741, 8.363], [1.21, 9.049, 8.026], [5.143, 7.518, 6.054], [9.977, 2.309, 6.362], [3.099, 9.921, 16.848], [9.859, 10.051, 12.609], [9.155, 4.324, 12.627], [9.336, 6.486, 6.077], [7.905, 10.429, 8.381], [3.76, 0.384, 10.523], [2.366, 6.455, 7.271], [0.948, 1.643, 6.027], [5.746, 9.898, 11.871], [6.152, 1.115, 9.872], [7.331, 5.355, 7.142], [9.51, 8.482, 14.862], [8.602, 1.874, 5.553], [4.533, 3.587, 9.959], [1.222, 7.476, 7.816], [6.362, 3.542, 5.493], [3.753, 7.246, 6.917], [2.174, 0.802, 6.707], [4.383, 6.166, 11.778], [5.979, 4.816, 6.422], [10.334, 9.829, 8.301], [5.356, 10.391, 7.592], [4.13, 4.898, 9.019], [1.809, 9.721, 6.679], [1.519, 6.992, 14.572], [5.304, 3.481, 11.402], [3.577, 0.885, 5.886], [9.283, 0.836, 10.329], [5.402, 7.349, 12.217], [9.26, 8.675, 13.305], [8.545, 7.534, 8.272], [7.358, 5.891, 22.721], [7.475, 5.447, 19.839], [2.106, 7.01, 23.018], [2.178, 7.394, 20.812], [3.293, 1.663, 18.87], [9.108, 1.759, 23.019], [8.719, 9.302, 20.048], [7.356, 8.417, 22.529], [5.201, 4.211, 16.459], [3.856, 4.426, 24.118], [3.848, 3.17, 22.535], [5.607, 8.383, 24.481], [2.106, 1.761, 23.019], [6.305, 9.923, 16.647], [5.608, 7.009, 23.013], [3.856, 9.676, 24.116], [2.109, 5.576, 24.548], [8.581, 2.92, 18.666], [6.623, 1.892, 16.363], [0.353, 8.417, 22.532], [7.374, 10.756, 20.452], [2.348, 6.268, 18.978], [4.024, 3.076, 20.264], [5.61, 5.575, 24.542], [0.354, 3.167, 22.537], [5.819, 1.973, 20.895], [7.225, 3.665, 15.615], [5.608, 1.759, 23.018], [9.107, 3.132, 24.49], [2.104, 8.383, 24.487], [5.606, 0.323, 24.544], [2.108, 0.325, 24.546], [3.856, 0.644, 22.726], [7.356, 3.167, 22.534], [5.619, 3.888, 19.247], [7.306, 7.524, 20.267], [6.288, 5.567, 18.117], [10.022, 2.02, 17.646], [4.039, 8.57, 20.464], [1.816, 9.811, 14.675], [6.777, 0.817, 18.629], [0.356, 9.672, 24.117], [7.357, 9.671, 24.115], [9.108, 0.322, 24.546], [0.929, 0.752, 16.541], [2.356, 10.022, 20.011], [5.412, 7.057, 20.913], [7.438, 3.396, 20.222], [9.235, 7.02, 20.942], [7.357, 0.642, 22.728], [2.67, 8.31, 13.608], [4.697, 8.673, 16.687], [9.106, 8.38, 24.484], [0.118, 8.241, 20.35], [10.158, 5.927, 16.325], [7.358, 4.425, 24.114], [5.02, 6.578, 16.503], [9.106, 5.574, 24.544], [3.746, 7.755, 18.604], [0.357, 4.424, 24.121], [2.977, 4.688, 19.966], [5.606, 3.134, 24.486], [5.768, 9.532, 20.462], [0.357, 0.64, 22.726], [0.359, 5.889, 22.728], [2.106, 3.134, 24.491], [9.109, 7.008, 23.015], [3.848, 8.419, 22.532], [8.64, 1.747, 20.91], [3.856, 5.893, 22.727], [7.62, 5.085, 16.891], [0.566, 3.826, 17.519], [7.112, 4.894, 13.912], [0.173, 7.501, 15.669], [3.03, 5.369, 17.224], [4.737, 4.674, 12.304], [0.541, 7.059, 18.884], [6.636, 7.532, 18.434], [10.018, 7.394, 12.603], [9.373, 3.446, 15.887], [1.349, 4.377, 12.616], [0.719, 1.201, 19.119], [0.075, 4.456, 16.196], [2.043, 5.331, 13.899], [1.118, 4.338, 15.122], [4.145, 5.303, 16.176], [8.628, 0.586, 16.997], [7.653, 2.581, 13.747], [4.252, 8.502, 14.833], [7.098, 0.657, 17.132], [2.134, 1.015, 19.661], [6.961, 3.75, 11.556], [1.669, 9.975, 16.212], [0.957, 8.697, 16.735], [7.717, 3.863, 12.932], [2.264, 1.889, 20.937], [3.621, 5.183, 14.782], [1.708, 8.577, 11.852]]}, "run_times": ["melt and quench of 2 cells with the learned potential PET-MAD, 64 runs (170 atoms): 2,314 to 6,516 s each on 4 vCPUs (AMD EPYC, Intel Xeon).", "r²SCAN relaxation, 128 runs (170 atoms): 113 to 1,440 s each on 16 vCPUs (AMD EPYC, Intel Xeon).", "HSE06 single point, 3 runs (170 atoms): 576 to 967 s each on 16 vCPUs (AMD EPYC, Intel Xeon)."]}